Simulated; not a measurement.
{"formula": "CaMg3In4", "space_group": "P4/mmm", "property": "plasma frequency and Fermi velocity", "method": {"name": "r²SCAN", "program": "The DFT code and BoltzTraP2 26.3.1", "known_error": "In our tests on 28 metals, its plasma frequencies missed the measured ones by 13% in the median and were mostly too high, most of all in the magnets Fe and FeSn, at 1.7 and 2.6 times the measured."}, "notes": ["BoltzTraP2 interpolated the bands from 12852 irreducible k-points. The sums over the Fermi surface are at 300 K, without spin–orbit coupling. The plasma frequency is Drude's, unscreened. All electrons are taken to have one mean free path λ, which isn't calculated. Correlations that make electrons heavier are left out."], "structure": {"cell": {"a": 4.957, "c": 7.802}, "sites": [["Ca", "1a", 0, 0, 0], ["Mg", "1b", 0, 0, 0.5], ["Mg", "1c", 0.5, 0.5, 0], ["Mg", "1d", 0.5, 0.5, 0.5], ["In", "4i", 0, 0.5, 0.267]], "relaxed_in": "r²SCAN", "starting_structure": "a calculated one from the Alexandria database"}, "values": {"plasma_frequency_eV": 6.85, "rms_fermi_velocity_1e5_m_per_s": 11.1, "resistivity_times_mean_free_path_1e-16_ohm_m2": 12.2, "lowest_plasma_frequency_eV": 6.65, "highest_plasma_frequency_eV": 6.95, "resistivity_times_mean_free_path_along_best_axis_1e-16_ohm_m2": 12.2, "resistivity_times_mean_free_path_along_worst_axis_1e-16_ohm_m2": 12.4}, "ground_state": {"method": "r²SCAN", "program": "dft", "energy_above_hull_meV_per_atom": 53, "magnetic_order": "none"}, "notes_on_the_results": {"notes": ["The plasma frequency is 6.95 eV in the ab plane and 6.65 along c, with a root mean square of 6.85. On their own k-mesh, these sums have 0.35 states per eV and atom at the Fermi level.", "The resistivity times λ is 12.2 × 10⁻¹⁶ Ω m² in the ab plane and 12.4 along c, with a harmonic mean of 12.2."]}, "run_times": {"this_property": ["r²SCAN single point with band energies (8 atoms, 256 k-points, bands at 50 k-points): 17 s on 4 vCPUs (AMD EPYC).", "r²SCAN single point with band energies, 17 runs (8 atoms, 256 k-points): from 6 s (bands at 126 k-points) to 39 s (bands at 2,570 k-points) on 16 vCPUs, summing to 6.4 min.", "BoltzTraP2, band interpolation and Boltzmann transport, 5 runs (8 atoms, 6 bands): from 13 s (50 irreducible k-points) to 45 s (1,764 irreducible k-points) on 4 vCPUs (AMD EPYC), summing to 1.8 min.", "BoltzTraP2, band interpolation and Boltzmann transport, 2 runs (8 atoms, 6 bands): 2.0 min (4,750 irreducible k-points) and 14 min (12,852 irreducible k-points) on 32 vCPUs.", "Together these used 11 vCPU-hours."]}}